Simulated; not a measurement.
{"formula": "GeSb4Te6S", "space_group": "P-3m1", "property": "spin–orbit splittings at the band edges", "method": {"name": "r²SCAN with spin–orbit coupling", "program": "dft", "known_error": "In our tests on 11 semiconductors with no atom heavier than tellurium, r²SCAN's split-off energies were typically 5% under the measured ones (in Carrier and Wei, arXiv:cond-mat/0403409), while its gaps are usually too narrow, and its spin splittings have had only one test against measurement (Sakano et al., arXiv:1205.3005)."}, "notes": ["The bands, and so the gap, were made self-consistent with spin–orbit coupling, with no atom moved.", "The remaining notes are on the crystal's structure and ground state.", "Without spin–orbit coupling, a narrow gap in r²SCAN+rVV10 of a compound of Sb, Te, Hg or Tl can be too wide as well as too narrow.", "With spin–orbit coupling a gap in r²SCAN+rVV10 is usually too narrow, so it needn't be nearer the real one than the gap without."], "values": {"r²SCAN_gap_without_the_coupling_eV": 0.3, "r²SCAN_gap_with_the_coupling_eV": 0.0}, "structure": {"cell": {"a": 4.217, "c": 23.745}, "sites": [["Ge", "1a", 0, 0, 0], ["Sb", "2d", "1/3", "2/3", 0.1566], ["Sb", "2d", "1/3", "2/3", 0.4313], ["Te", "2c", 0, 0, 0.229], ["Te", "2d", "1/3", "2/3", 0.6412], ["Te", "2d", "1/3", "2/3", 0.9288], ["S", "1b", 0, 0, 0.5]], "relaxed_in": "r²SCAN+rVV10", "starting_structure": "a calculated one, made by putting other elements into a structure from the Materials Project or the Crystallography Open Database and relaxing it with the learned potential PET-OMat"}, "ground_state": {"method": "r²SCAN+rVV10", "program": "dft", "energy_above_hull_meV_per_atom": 18, "magnetic_order": "none"}, "notes_on_the_results": {"notes": ["With the coupling any gap is under 0.05 eV in this functional, so there are no band edges to tell of.", "HSE06 with the coupling keeps a gap, of 0.16 eV."]}, "run_times": {"this_property": ["r²SCAN single point, 2 runs (12 atoms): 8 s (36 k-points) and 16 s (144 k-points) on 4 vCPUs (AMD EPYC).", "r²SCAN single point with band energies (12 atoms, 144 k-points, bands at 71 k-points): 14 s on 16 vCPUs (AMD EPYC).", "r²SCAN single point with band energies, 2 runs (12 atoms, 144 k-points): 19 s (bands at 15 k-points) and 22 s (bands at 27 k-points) on 4 vCPUs (AMD EPYC).", "r²SCAN+SOC single point with band energies (12 atoms, 98 k-points, with a search for the band edges over many further k-points): 11 s on 16 vCPUs (AMD EPYC).", "Together these used 11 vCPU-minutes."]}}